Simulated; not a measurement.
{"property": "binding of a point defect to a dislocation", "host": "ZnO", "host_structure": "wurtzite", "dislocation": "threading edge (a-type) dislocation", "burgers_vector": "1/3⟨11-20⟩, 3.24 Å long", "line": "[0001]", "glide_plane": "{1-100}", "form": "8 ring (rings as seen along the line)", "defect": "Fe in place of Zn", "series": ["Substitutes for Zn, and its vacancy, at the threading edge (a-type) dislocation (8 ring) in ZnO, by defect", "Fe in place of Zn at the dislocations of ZnO, by dislocation"], "definition": "The defect's energy in the perfect crystal less that at its best place found at the core, each over the same cell without it, so that a positive value means attraction. The defect is defined by the atoms added and removed, and may take any shape. The main value has the Fermi level at the middle of each method's own gap, and on each side the charge that HSE06 makes stable there, among those found. The cores' own bands keep their filling.", "cell": "A periodic cell of 680 atoms, 10.4 Å long along the line, has two straight dislocations of opposite sign. Each lies 18 Å from the nearest other, and the cell was strained to cancel its mean stress, except along the line. One dislocation takes the defect.", "method": "Plane-wave PAW DFT in our DFT code, at 0 K, with no vibrations or spin–orbit coupling. Every run has a cutoff of 330 eV (the middle of its fade, and below the program's default for many elements) and Gaussian smearing of 0.01 eV. r²SCAN relaxed the structures, at its own lattice. The values in HSE06 and a dielectric-dependent r²SCAN hybrid (23.0% exact exchange, which is 1/ε∞ in r²SCAN) are single points on those. Each supercell's energy follows our DFT code's search for lower electronic states, magnetic ones included. The reference is a perfect supercell of 672 atoms with the same length along the line. Forces are under 0.02 eV/Å, at the k-point (¼, ¼, ¼). Charged cells have Kumagai and Oba's correction, with r²SCAN's static permittivity (a mean of 9.1), and the two cells are aligned by the potential at the atoms farthest from the cores. A charge counts only where our own test finds its carriers bound to the defect, and not spread through the cell or along a core. A carrier that only a hybrid's own relaxation would trap is missed.", "search": "At the core the learned potential PET-OMat made 62 relaxations, from unlike sites and from random leaps. At each charge of the main search another learned potential relaxed 42 starts. DFT relaxed 13 structures: the lowest of those and some sites picked for their strain or bonding, and at other charges its own lowest. The perfect crystal was searched likewise, with 3 in DFT.", "known_errors": "This kind of calculation missed its small check against measurements. In Si, r²SCAN binds neutral O 44% and neutral B 90% more strongly than measured, and neutral Au 53% more weakly, though measurements average over sites. A weaker check of sites, mostly against images of nitride alloys, passed with 9 of 10: in eight cases in GaN, AlN and diamond (four from one experiment) r²SCAN puts the solute on the observed side of the core, as its size alone would, and in GaN it picks the dislocation that gathers more Al, but not the one that gathers more Mg. Binding energies in other hosts, and the charge levels, are unchecked. In 15 repeats, a cell with 1.8 times the atoms changed r²SCAN's binding by 0.025 eV (3%) on average, and by up to 0.08 eV (20%) for a charged dopant in GaAs. In 5, a longer line changed it by 0.016 eV (1%) on average. In 29 random cases, two searches from different seeds, one twice as wide and neither with exchanges of atoms, gave main values within 0.05 eV in 25. For a vacancy and an interstitial in SiC they differed by 0.6 and 0.7 eV (19 and 66%). In 6 cases the energy at some charge differed by over 0.1 eV, so the other charges and the levels are less sure. On 67 bindings in 14 semiconductors, r²SCAN in VASP differed by 0.024 eV (2%) on average, and at most by 0.18 eV (43%), for Cu in InP. That leaves out five in which VASP ended in another spin state, and those in which it gave no value. In 58 tests of r²SCAN, PBEsol and RPBE on small cells, these settings gave forces within 0.5% of those at 600 eV with the default cores.", "charge": {"at_the_core": 1, "in_the_perfect_crystal": 1}, "binding_energy_eV": {"r²SCAN": 0.25, "HSE06": 0.26, "dielectric-dependent r²SCAN hybrid": 0.25}, "agreement": "All find attraction. They span 0.01 eV, or 4% of their mean size.", "by_charge": {"+2": {"r²SCAN at the core": "leaves holes in a band", "r²SCAN in the perfect crystal": "not calculated"}, "+1": {"r²SCAN at the core": "4 O at 1.84–1.89 Å, 5.0 μB", "r²SCAN in the perfect crystal": "4 O at 1.90 Å, 5.0 μB", "binding_eV": {"r²SCAN": 0.25, "HSE06": 0.26}}, "0": {"r²SCAN at the core": "3 O at 1.83–1.88 Å, 4.0 μB, and metastable, as freeing carriers to a band gains 0.27 eV", "r²SCAN in the perfect crystal": "leaves electrons in a band"}, "−2": {"r²SCAN at the core": "leaves electrons in a band", "r²SCAN in the perfect crystal": "not calculated"}}, "charge_levels": {"about": "Transitions between the charges that count, in eV above the perfect crystal's valence edge, so with no shallow, hydrogen-like ones. HSE06 has only the charges that r²SCAN makes stable, or nearly so, in or near its gap, at the core or in the crystal. The core's are given only within the window in which the clean core stays neutral, as judged by the clean array's bands and by opening or forming a bond to trap two carriers, with like trials of one.", "r²SCAN": {"crystal's_gap": 1.26, "in_the_perfect_crystal": "none found", "window": [0.18, 1.19], "at_the_core": "none found", "binding_eV_with_the_Fermi_level_at_the_window's_ends": [0.25, 0.25]}, "HSE06": {"crystal's_gap": 2.54, "in_the_perfect_crystal": "none found", "window": [0.21, 2.45], "at_the_core": {"+1/0": 2.33}, "binding_eV_with_the_Fermi_level_at_the_window's_ends": [0.26, 0.38]}}, "structures_in_r²SCAN": {"about": "Of the main states. Atoms are given in Å from the guest, with z along the line, and at the core y normal to {1-100}. The crystal's nearest neighbours are 1.97 Å apart. A Löwdin charge depends on its basis, and suits only a comparison of the two places.", "clean_core": {"period_ang": 5.21, "in_5.21_ang_of_line": {"rings_of_3_4_5_or_7_atoms": {}, "atoms_without_their_four_usual_neighbours": {"O bonded to 3 Zn": 1, "Zn bonded to 3 O": 1}}, "shortest_and_longest_bonds_ang": {"Zn–O": [1.86, 2.1]}, "least_and_greatest_bond_angle_deg": [86, 135]}, "at_the_core": {"ang_from_the_core's_middle": 1.8, "side": "the extra half-plane's (compressed)", "clean_site's_Voronoi_volume_percent_over_the_crystal's": -6.5, "clean_site's_neighbours": {"O": 4}, "electron's_potential_energy_at_the_clean_site_over_the_far_atoms'_eV": 0.0, "nearest_atoms": "4 O at 1.84–1.89 Å", "ang_off_its_site": 0.04, "host_atoms_that_moved_over_0.3_bonds": 0, "Lowdin_charge_e": 1.56, "moment_added_to_the_cell_muB": 5.0, "guest's_Hirshfeld_moment_muB": 3.96, "charge_correction_eV": 0.06, "atoms": ["Fe 0.00 0.00 0.00", "O -1.43 0.97 -0.64", "O 1.26 1.25 -0.62", "O -0.01 -0.05 1.89", "O 0.03 -1.78 -0.63", "Zn 2.90 0.30 0.00", "Zn -2.98 -0.02 0.00", "Zn -1.47 0.89 -2.53", "Zn 0.32 3.06 -0.02", "Zn 1.28 1.31 2.62", "Zn 1.29 1.31 -2.63", "Zn 0.04 -1.89 -2.61", "Zn 1.63 -2.80 -0.01", "Zn 0.04 -1.90 2.62", "O 0.01 -0.06 -3.25", "Zn -1.46 0.84 2.80", "Zn -1.48 -2.92 0.00", "O 2.97 -1.53 -0.65", "O 2.82 0.32 1.97", "O -2.91 -0.02 1.94", "O -2.95 -1.83 -0.66"]}, "in_the_perfect_crystal": {"nearest_atoms": "4 O at 1.90 Å", "ang_off_its_site": 0.04, "host_atoms_that_moved_over_0.3_bonds": 0, "Lowdin_charge_e": 1.6, "moment_added_to_the_cell_muB": 5.0, "guest's_Hirshfeld_moment_muB": 4.01, "charge_correction_eV": 0.06, "atoms": ["Fe 0.00 0.00 0.00", "O -1.56 -0.90 -0.61", "O 0.00 1.80 -0.61", "O 1.56 -0.90 -0.61", "O 0.00 0.00 1.90", "O 0.00 0.00 -3.21", "Zn -1.64 -0.95 2.62", "Zn 0.00 1.90 2.62", "Zn 1.64 -0.95 2.62", "Zn 0.00 1.88 -2.64", "Zn -1.63 -0.94 -2.64", "Zn 1.63 -0.94 -2.64", "Zn -1.64 2.82 0.00", "Zn -3.27 0.01 0.00", "Zn 3.27 0.01 0.00", "Zn 1.64 2.82 0.00", "Zn 1.62 -2.84 0.00", "Zn -1.62 -2.84 0.00"]}}, "run_times": ["r²SCAN relaxation of the host alone in the dipole's cell, with a search for lower electronic states, in our DFT code (680 atoms): 58 s on one H100.", "a search of a defect's sites and shapes, with the learned potential PET-OMat, 2 runs (672 to 680 atoms): 151 to 278 s each on 16 vCPUs (AMD EPYC, Intel Xeon).", "r²SCAN relaxation of the defect in the dipole's cell, with a search for lower electronic states, in our DFT code, 13 runs (680 atoms): 74 to 165 s each on one H100.", "relaxations with a learned potential, and not DFT, 8 runs (672 to 680 atoms): 4 to 16 s each on one shared H100.", "HSE06 single point of the defect in the dipole's cell, with a search for lower electronic states, in our DFT code, 2 runs (680 atoms): 175 to 265 s each on one H100.", "HSE06 single point of the host alone in the dipole's cell, with a search for lower electronic states, in our DFT code (680 atoms): 89 s on one H100.", "r²SCAN relaxation of carriers that the clean core traps, in the dipole's cell, with a search for lower electronic states, in our DFT code, 9 runs (680 atoms): 41 to 124 s each on one H100.", "dielectric-dependent r²SCAN hybrid single point of the defect in the dipole's cell, with a search for lower electronic states, in our DFT code (680 atoms): 222 s on one H100.", "dielectric-dependent r²SCAN hybrid single point of the host alone in the dipole's cell, with a search for lower electronic states, in our DFT code (680 atoms): 114 s on one H100.", "r²SCAN relaxation of the host alone in the perfect supercell, with a search for lower electronic states, in our DFT code (672 atoms): 620 s on 32 vCPUs (AMD EPYC).", "r²SCAN relaxation of the defect in the perfect supercell, with a search for lower electronic states, in our DFT code, 3 runs (672 atoms): 80 to 98 s each on one H100.", "HSE06 single point of the defect in the perfect supercell, with a search for lower electronic states, in our DFT code (672 atoms): 179 s on one H100.", "HSE06 single point of the host alone in the perfect supercell, with a search for lower electronic states, in our DFT code (672 atoms): 86 s on one H200.", "dielectric-dependent r²SCAN hybrid single point of the defect in the perfect supercell, with a search for lower electronic states, in our DFT code (672 atoms): 236 s on one H100.", "dielectric-dependent r²SCAN hybrid single point of the host alone in the perfect supercell, with a search for lower electronic states, in our DFT code (672 atoms): 106 s on one H200."]}